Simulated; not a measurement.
{"formula": "AuAsSe4", "space_group": "P-1", "property": "band gap", "method": {"name": "HSE06, without phonons or spin–orbit coupling, but for the values that name the coupling", "program": "dft", "known_error": "In our tests on 150 semiconductors to which it gave 1 to 4 eV, HSE06 missed the measured gap by 0.3 eV on average, and was up to about 1 eV too narrow in ionic ones."}, "notes": ["HSE06's band edges were sought on its k-mesh, at points where the ground state's bands lie at or near their edges, and where its own levels pointed to a narrower gap. So a place that symmetry doesn't fix is usually taken from those bands, and is only rough.", "The change that spin–orbit coupling makes to the gap is from HSE06 made self-consistent with it.", "Coordinates of k are in the reciprocal axes of the conventional cell."], "caution": "The crystal's structure or ground state is in some doubt; see the notes after the results.", "structure": {"cell": {"a": 6.005, "b": 7.492, "c": 8.035, "alpha": 81.82, "beta": 97.93, "gamma": 81.14}, "sites": [["Au", "1a", 0, 0, 0], ["Au", "1h", 0.5, 0.5, 0.5], ["As", "2i", 0.1887, 0.7168, 0.7387], ["Se", "2i", 0.1407, 0.2502, 0.136], ["Se", "2i", 0.1503, 0.7395, 0.4442], ["Se", "2i", 0.3333, 0.9597, 0.847], ["Se", "2i", 0.4388, 0.4352, 0.8005]], "relaxed_in": "r²SCAN+rVV10", "starting_structure": "a calculated one from the Alexandria database"}, "values": {"band_gap_eV": 1.54, "gap_type": "indirect", "valence_top_at": "Γ", "conduction_bottom_at": "zone-boundary point k = (0.5, 0, 0)", "least_direct_gap_eV": 1.76, "least_direct_gap_at": "near k = (−0.36, 0.37, 0.2)", "band_gap_with_spin_orbit_eV": 1.53, "least_direct_gap_with_spin_orbit_eV": 1.78}, "ground_state": {"method": "r²SCAN+rVV10", "program": "dft", "energy_above_hull_meV_per_atom": 112, "band_gap_eV": 1.01, "band_gap_with_spin_orbit_eV": 1.01, "magnetic_order": "none"}, "notes_on_the_results": {"notes": ["The remaining notes are on the crystal's structure and ground state.", "The crystal's relaxation moved far from the starting structure."]}, "run_times": {"this_property": ["HSE06 single point with band energies (12 atoms, 45 k-points, bands at 14 k-points): 28 s on 32 vCPUs (AMD EPYC).", "HSE06 single point with band energies (12 atoms, 12 k-points, bands at 3 k-points): 19 s on 16 vCPUs (AMD EPYC).", "HSE06+SOC single point with band energies (12 atoms, 12 k-points, bands at 3 k-points): 71 s on 32 vCPUs (AMD EPYC).", "Together these used 58 vCPU-minutes."]}}